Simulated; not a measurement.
{"formula": "Rb2TcI4Br2", "space_group": "I4/mmm", "property": "refractive index and optical absorption", "method": {"name": "r²SCAN+rVV10 by independent particles, moved to HSE06's gap, without excitons, local fields, phonons or spin–orbit coupling", "program": "dft", "known_error": "We have no test on magnets, and in our tests on 54 other crystals with direct gaps over 1.2 eV, it missed the refractive index measured below the gap by 3% on average."}, "notes": ["In a magnet one shift for all transitions is crude, and those within an ion's own shell, which colour many such crystals, are missing. Its magnetic order, with its orbitals, has less symmetry than the given structure, and so adds to any difference between polarisations. Domains, or warmth, would average that part out. If p, d or f levels of I form a band edge, spin–orbit coupling mixes them, which can brighten a weak or forbidden transition, though not one that parity forbids, and can shrink the spread between polarisations.", "Spin–orbit coupling, which is left out, may change the gap and this spectrum.", "The onsets share the error of HSE06's gap. In our one test on a magnet of a 4d or 5d metal HSE06's gap was about 2 eV wider than the measured one, and in 44 magnetic insulators of 3d metals it missed by 0.7 eV on average.", "The remaining notes are on the crystal's structure and ground state.", "Without a U, the gap in r²SCAN+rVV10 of a compound with moments on an open d shell can be several times too narrow.", "With spin–orbit coupling a gap in r²SCAN+rVV10 is usually too narrow, so it needn't be nearer the real one than the gap without.", "r²SCAN+rVV10 can choose the wrong magnetic order, or give one to a crystal that really has none."], "caution": "Some of these results are doubtful; see the notes after them.", "structure": {"cell": {"a": 7.909, "c": 10.614}, "sites": [["Rb", "4d", 0, 0.5, 0.25], ["Tc", "2a", 0, 0, 0], ["I", "8h", 0.2452, 0.2452, 0], ["Br", "4e", 0, 0, 0.2367]], "relaxed_in": "r²SCAN+rVV10", "starting_structure": "a calculated one, made by putting other elements into a structure from the Materials Project or the Crystallography Open Database and relaxing it with the learned potential PET-OMat"}, "values": {"refractive_index_at_long_wavelengths": 2.24, "electronic_permittivity": 5.02, "refractive_index_at_589_nm": 2.7, "refractive_index_at_589_nm_by_polarisation": {"across c": 2.83, "along c": 2.42}, "birefringence_at_long_wavelengths": 0.154, "birefringence_at_589_nm": 0.419, "abbe_number": null, "onset_of_direct_absorption_at_1_per_μm_eV": 2.2, "onset_above_band_gap_eV": 0.34, "onset_of_direct_absorption_at_10_per_μm_eV": 2.31, "direct_absorption_at_589_nm_per_μm": 0.41, "efficiency_of_an_ideal_solar_cell_0.5_μm_thick_by_direct_absorption_percent": 16.5}, "ground_state": {"method": "r²SCAN+rVV10", "program": "dft", "energy_above_hull_meV_per_atom": 7, "magnetic_order": "antiferromagnetic"}, "notes_on_the_results": {"notes": ["Every transition is moved up by 0.71 eV, which makes the least direct gap 1.86 eV, as in HSE06. That is also its band gap.", "The transition across r²SCAN+rVV10's least direct gap is forbidden or nearly so: its Kane energy 2|p|²/m is under 0.01 eV. The first transition at that point whose mean Kane energy is 1 eV or more lies 1.21 eV higher.", "Direct absorption that is under 1 per μm, but can still matter in a thick piece, begins at the least direct gap of 1.86 eV.", "Some polarisation reaches 1 per μm at 2.16 eV, and at 2.26 eV all of them do, a spread of 0.10 eV. By axis, it is first reached at 2.16 eV across c and 2.26 eV along c.", "Up to 9 eV, the mean ε₂, smoothed by 0.1 eV, has 6 peaks, of which the lowest in energy and the most prominent are 3.6 at 2.5 eV, 4.5 at 3.2 eV, 3.1 at 5.2 eV and 5.6 at 8.2 eV.", "Light of 589 nm lies above the direct gap, so the index there is the real part of a complex one, which we haven't tested and which can change fast with the wavelength. The mean index doesn't rise from 656 nm to 486, where it is 2.52 and 2.50, so it has no Abbe number.", "Sunlight (AM1.5G) offers 18.1 mA/cm² above the band gap of 1.86 eV, of which a film 500 nm thick on a mirror, with no reflection at its front, absorbs 11.6. With only the radiative loss of a perfect absorber with that gap, a film's efficiency would be 16.5%.", "The order of its spins splits polarisations that the given structure makes alike, so the spread of the onsets is unsure, and the birefringence may owe something to that order."]}, "run_times": {"this_property": ["HSE06 single point with band energies (18 atoms, 16 k-points, bands at 3 k-points, spin-polarised): 63 s on 32 vCPUs (AMD EPYC).", "r²SCAN+rVV10 single point with independent-particle optics (18 atoms, 64 k-points, 237 bands, k·p interpolation between the k-points, spin-polarised): 3.0 min on 16 vCPUs (Intel Xeon).", "r²SCAN+rVV10 single point with independent-particle optics (18 atoms, 64 k-points, 1 k-point for the optics, 41 empty bands, spin-polarised): 1.7 min on 16 vCPUs (Intel Xeon).", "Together these used 1.8 vCPU-hours."]}}